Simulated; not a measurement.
{"formula": "AgPdSbS3", "space_group": "P2_12_12_1", "property": "Mössbauer parameters", "of": {"nucleus": "121Sb"}, "method": {"name": "r²SCAN", "program": "dft", "known_error": "In our tests its isomer shifts missed 16 measured ones by 0.5 mm/s on average, and its quadrupole couplings missed 83 measured ones of various elements, three of them Sb's, by 10% in the median."}, "notes": ["The parameters are for atoms at rest. Velocities are for the γ ray of 37.13 keV. The coupling is eQVzz, for the ground level's tabulated quadrupole moment Q of −543 mb (Stone, IAEA, INDC(NDS)-0833, 2021).", "The isomer shift is against InSb, from the density at the nucleus by a straight line that is fitted to the measured shifts of 16 sites. In our tests that line put InSb itself at +0.47 mm/s, and not at zero. How well it ranks similar crystals hasn't been tested.", "Spin–orbit coupling is left out, which can move the gradients at and beside Sb. In our tests it moved some heavy elements' by next to nothing, and Bi's in Bi₂Se₃ by over half.", "The remaining notes are on the crystal's structure and ground state.", "r²SCAN puts Cu's and Ag's filled d levels too high, so such a compound's gap is typically 0.6 to 1.1 eV too narrow, and can close."], "structure": {"cell": {"a": 5.097, "b": 7.929, "c": 13.445}, "sites": [["Ag", "4a", 0.047, 0.1268, 0.4349], ["Pd", "4a", 0.014, 0.6169, 0.7475], ["Sb", "4a", -0.0059, 0.1443, 0.127], ["S", "4a", 0.17, 0.1322, 0.9136], ["S", "4a", 0.2252, 0.3624, 0.7121], ["S", "4a", 0.2077, 0.6024, 0.9054]], "relaxed_in": "r²SCAN", "starting_structure": "a calculated one from the Open Quantum Materials Database"}, "values": {"sites": {"Sb": {"isomer_shift_mm_per_s": -4.63, "quadrupole_coupling_mm_per_s": 12.29, "Vzz_1e21_V_per_m2": -28.0, "asymmetry": 0.45, "Vzz_axis": "at 50° to its shortest bond (to S)"}}}, "ground_state": {"method": "r²SCAN", "program": "dft", "energy_above_hull_meV_per_atom": 1, "magnetic_order": "none"}, "notes_on_the_results": {"notes": ["By Löwdin's projections, Sb's valence shell holds 1.82 s and 2.44 p electrons, of which the p orbital along the axis of Vzz holds 0.99 electrons, and the two across it 0.72 each on average. These counts move charge from anions to cations, so they compare only between sites with like neighbours, and to about 0.03 electron. In our tests such counts followed large changes of a gradient, but not always those of about 10%. In a few test crystals an s electron was worth about −19 mm/s of shift, and a p electron +1."]}, "run_times": {"this_property": ["r²SCAN single point with electric field gradients (24 atoms, 80 k-points): 19 s on 16 vCPUs (AMD EPYC).", "r²SCAN single point (24 atoms, 80 k-points): 33 s on 16 vCPUs (AMD EPYC).", "Together these used 14 vCPU-minutes."]}}